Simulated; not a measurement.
{"formula": "LiRaAgAs2", "space_group": "I-4m2", "property": "relaxed structure and formation energy", "method": {"name": "r²SCAN", "program": "dft", "known_error": "On compounds other than oxides and halides in our tests, it missed measured formation enthalpies by 0.06 eV per atom and volumes by 1.6% on average."}, "notes": ["A learned potential took the relaxation's first steps, and DFT finished it. No distortion of lower symmetry was looked for, except any that an order of spins or orbitals brings, so the crystal may be unstable against one.", "The values with spin–orbit coupling rest on a further run, with no atom moved. All the others leave it out.", "The hull is built from a list of measured and predicted phases of these elements, in the same method. Most of those were relaxed by a learned potential and then loosely by DFT, which in a few left the potential's cell as it was.", "In our tests the cohesive energies of 22 transition metals missed by 0.4 eV per atom on average, and a compound carries its elements' errors in proportion.", "The states at the Fermi level are averaged over about 0.1 eV.", "The formation energy is relative to bcc Li, bcc Ra, fcc Ag and black As (not its usual form).", "Our list of phases has no other structure of this formula, so none was compared.", "Nearly all the compounds of Ra from which the hull is built are copies of like elements' compounds, so a missing competing phase is likelier than usual.", "Radium has no stable isotope, so this crystal is radioactive."], "values": {"formation_energy_eV_per_atom": -0.757, "energy_above_hull_meV_per_atom": 0, "cohesive_energy_eV_per_atom": 3.09, "band_gap_eV": 0.0, "states_at_fermi_level_per_eV_per_atom": 0.09, "unenhanced_sommerfeld_coefficient_mJ_per_K2_per_mol_of_atoms": 0.21, "density_g_per_cm3": 6.87, "volume_Å3_per_atom": 23.72, "magnetic_order": "none", "formation_energy_with_spin_orbit_eV_per_atom": -0.759, "band_gap_with_spin_orbit_eV": 0.0, "states_at_fermi_level_with_spin_orbit_per_eV_per_atom": 0.08, "dimensions_of_bonding": 3, "is_polar": false, "nearest_neighbours_Å": {"As–As": 2.58, "Ag–As": 2.73, "Li–As": 2.73, "Ra–As": 3.55}, "neighbours": {"Li": "4 As at 2.73 Å and 4 Ag at 3.31 Å [LiAs₄ tetrahedron, angles 105 to 118°]", "Ra": "8 As at 3.55 Å [2 more As at 4.11 Å]", "Ag": "4 As at 2.73 Å and 4 Li at 3.31 Å [AgAs₄ tetrahedron, angles 105 to 118°]", "As": "1 As at 2.58 Å, 2 Li at 2.73 Å, 2 Ag at 2.73 Å and 4 Ra at 3.55 Å"}, "shortest_distances_of_other_pairs_Å": {"Li–Ra": 3.58, "Ra–Ag": 3.58}, "lowest_mixture_of_other_formulas": [{"formula": "Li2RaAs2", "space_group": "I4/mmm", "share_of_atoms": 0.5, "formation_energy_eV_per_atom": -0.957, "structure_is_by_analogy": true}, {"formula": "RaAs3", "space_group": "P2_1/c", "share_of_atoms": 0.2, "formation_energy_eV_per_atom": -0.719, "structure_is_by_analogy": true}, {"formula": "RaAgAs", "space_group": "P6_3/mmc", "share_of_atoms": 0.15, "formation_energy_eV_per_atom": -0.842, "structure_is_by_analogy": true}, {"formula": "Ag", "share_of_atoms": 0.15}], "energy_above_that_mixture_meV_per_atom": -8}, "structure": {"cell": {"a": 4.684, "c": 10.812}, "sites": [["Li", "2a", 0, 0, 0], ["Ra", "2c", 0, 0.5, 0.25], ["Ag", "2b", 0, 0, 0.5], ["As", "4f", 0, 0.5, 0.6305]], "relaxed_in": "r²SCAN", "before_relaxation": {"source": "a guess, made by putting other elements into another crystal's structure, with its cell estimated from like compounds, by learned potentials and a fit to DFT's volumes", "space_group": "I-4m2", "cell": {"a": 4.704, "c": 10.837}, "sites": [["Li", "2a", 0, 0, 0], ["Ra", "2c", 0, 0.5, 0.25], ["Ag", "2b", 0, 0, 0.5], ["As", "4f", 0, 0.5, 0.6323]]}}, "notes_on_the_results": {"notes": ["Through its 4 As, Li shares edges with 4 Ra and 4 Ag, and corners with 4 Li (Li–As–Li 118°) and 8 Ra. Through its 8 As, Ra shares faces with 4 Ra, edges with 4 Li, 4 Ra and 4 Ag, and corners with 8 Li and 8 Ag. Through its 4 As, Ag shares edges with 4 Li and 4 Ra, and corners with 8 Ra and 4 Ag (Ag–As–Ag 118°).", "The relaxed crystal is itself among the listed phases, one built by analogy with a form of LiBaAgAs₂.", "No moments survive from a start with parallel spins.", "It has no gap, as the valence and conduction bands overlap, by at least 0.33 eV.", "With spin–orbit coupling it has no gap, as the valence and conduction bands overlap by at least 0.23 eV. Without it there is none, as they overlap by at least 0.33 eV. The two overlaps come from different k-points, so a change in them needn't all be the coupling's."]}, "run_times": {"relaxation_and_ground_state": ["The learned potential PET-MAD, first guess at the structure, which DFT may not use (5 atoms): 15 s on 4 vCPUs (Intel Xeon).", "r²SCAN single point, 4 runs (5 atoms): from 6 s (256 k-points, light settings) to 17 s (864 k-points) on 4 vCPUs (Intel Xeon), summing to 53 s.", "r²SCAN relaxation (5 atoms, 400 k-points, 5 steps): 36 s on 4 vCPUs (Intel Xeon).", "r²SCAN single point with band energies, 3 runs (5 atoms, 400 k-points): from 16 s (bands at 6 k-points) to 47 s (bands at 172 k-points) on 4 vCPUs (Intel Xeon), summing to 85 s.", "r²SCAN single point with band energies (5 atoms, 400 k-points, bands at 557 k-points): 19 s on 16 vCPUs (Intel Xeon).", "r²SCAN single point with density of states (5 atoms, 147 k-points, 1,176-point k-mesh for the density of states): 17 s on 4 vCPUs (Intel Xeon).", "r²SCAN+SOC single point with density of states (5 atoms, 147 k-points, 1,176-point k-mesh for the density of states): 23 s on 16 vCPUs (Intel Xeon).", "r²SCAN+SOC single point with band energies (5 atoms, 147 k-points, bands at 11 k-points): 47 s on 4 vCPUs (Intel Xeon).", "Together these used 28 vCPU-minutes."]}}